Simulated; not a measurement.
{"formula": "La5Ru2Sn", "space_group": "I4/mcm", "property": "surface energy and work function", "of": {"face": "(1 1 0)", "terminations": ["2 La, with La2Sn2 at 1.00 Å beneath it as cut", "Ru, with La4Ru2 at 1.70 Å beneath it as cut"]}, "method": {"name": "r²SCAN on a slab", "program": "dft", "known_error": "In our r²SCAN tests, work functions were 0.2 eV too low on average and up to 0.7 (37 faces of 16 crystals), and five elements' mean surface energies within 21% of measurement; compounds' are untested."}, "notes": ["The surface stress is rough: in our test on one face of a metal, it went from 0.8 to 1.9 N/m with the mesh and the thickness.", "The cut breaks 12.3 La–Ru (2.84 to 3.12 Å), 7.4 La–La (3.54 to 3.68 Å) and 4.9 La–Sn (3.46 Å) bonds per nm², for the two new faces together.", "The slab's two sides differ, so its energy and stress are their means, and any pair of numbers is in the order of the terminations.", "The slab is bare and stoichiometric. A learned potential (PET-OMat) chose its cut and starting positions, from which r²SCAN relaxed it, with its middle held. A reconstruction may have been missed, and no other thickness was tried.", "The values leave out spin–orbit coupling."], "caution": "Some of these results are doubtful; see the notes after them.", "values": {"mean_surface_energy_J_per_m2": 0.89, "work_function_eV": [2.84, 3.14], "mean_tensile_surface_stress_averaged_over_directions_N_per_m": 0.1, "outer_atoms_move_out_from_slab_middle_A": [{"La": -0.29}, {"Ru": -1.2}]}, "structure": {"cell": {"a": 8.04, "c": 14.301}, "sites": [["La", "4c", 0, 0, 0], ["La", "16l", 0.162, 0.662, 0.1305], ["Ru", "8h", 0.3509, 0.8509, 0], ["Sn", "4a", 0, 0, 0.25]], "relaxed_in": "r²SCAN", "starting_structure": "a calculated one from the Alexandria database", "slab": {"atoms": 32, "thickness_A": 11.4, "surface_cell": {"a": 9.13, "b": 9.13, "gamma": 103.0}}}, "ground_state": {"method": "r²SCAN", "program": "dft", "energy_above_hull_meV_per_atom": 30, "magnetic_order": "none"}, "notes_on_the_results": {"notes": ["Relaxing forms new Ru–Ru bonds of 2.49 Å.", "It moves Ru atoms by up to 1.2 Å, so the values are of a face that has rearranged, and may no longer end as it was cut.", "Another cut of this face gives 0.87 J/m², as the mean of its two sides.", "Another cut of this face gives 0.88 J/m²."]}, "run_times": {"this_property": ["The learned potential PET-OMat, first guess at the structure, which DFT may not use (16 atoms): 10 s on 4 vCPUs (AMD EPYC).", "The learned potential PET-OMat, screening and relaxations of candidate slabs, 3 runs (at most 112 atoms): from 78 s (1 face) to 6.2 min (13 faces) on 16 vCPUs (AMD EPYC), summing to 9.2 min.", "r²SCAN relaxation in a fixed cell, 7 runs (cell with vacuum): from 40 s (32 atoms, 16 k-points, 8 steps) to 8.3 min (64 atoms, 12 k-points, 10 steps) on 16 vCPUs, summing to 18 min.", "r²SCAN single point, 11 runs: from 23 s (32 atoms, 49 k-points, cell with vacuum) to 4.2 min (32 atoms, 240 k-points) on 16 vCPUs, summing to 19 min.", "Together these used 12 vCPU-hours.", "These runs were for 7 cuts of its faces together."]}}